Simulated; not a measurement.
{"formula": "YCoGe", "space_group": "Pnma", "property": "phonon spectrum", "method": {"name": "harmonic phonons by finite displacements in r²SCAN", "program": "The DFT code for the forces and phonopy 4.13 for the interpolation, with our own scripts for the force constants and sums", "known_error": "In our tests on crystals that r²SCAN makes magnetic metals, the highest optical frequency at Γ, without any longitudinal shift, was typically 4% from the measured one and at worst 19% (12 crystals), but it gave a stable ferromagnet (hcp Co) a large imaginary mode in two programs."}, "notes": ["The force constants are from frozen waves at 8 distinct wavevectors, on a superlattice that is at least 8 Å across.", "Its magnetic state has less symmetry than its space group, as has any distortion that comes with it, which can split modes, and where it makes two kinds of one named point, the softer is listed.", "The electrons are smeared by 0.15 eV, which weakens any anomaly that comes from the Fermi surface.", "On a superlattice under 10 Å across the displacements may be off by 5% or more, since it has few of the long waves on which they rest.", "The sums over the modes are given whether or not the crystal survives to each temperature, and leave out anharmonicity, thermal expansion, the electrons' part and the spins' part.", "The k-points can move a metal's low modes far: in our tests a denser mesh raised one by half in one metal, and made a large imaginary one real in another.", "The spectrum is that of this magnetic state, and weak moments that the real metal lacks could hide an instability.", "An instability that the Fermi surface causes between the calculated wavevectors could be missed, as could a weak one to a uniform strain.", "The Debye temperature is that of a Debye spectrum with the same mean frequency, and can lie far from the usual one, which rests on the sound waves.", "The dispersion's lines are in the reciprocal axes of the conventional cell, and run from Γ up to the wave that doubles the primitive cell. A point with * is interpolated, which is least sure for the lowest branches, and can make a real mode imaginary. On a superlattice under 10 Å across, a low mode with * can be off by half or more, as one was in our test of HfVGe. The moments make some equivalent directions unlike. Each line is only one of those, and its indices don't say which.", "Wavevectors q are in the reciprocal axes of the conventional cell.", "The remaining notes are on the crystal's structure and ground state.", "A real form can lie above another if it is made at high pressure or temperature. DFT can also misrank two forms, as r²SCAN puts rutile above anatase, and hcp Co above bcc.", "r²SCAN puts the magnetic metals Cr, Fe and Co too low in energy beside many of their compounds, so one that has been made can seem unstable, most of all where that element is among its competing phases.", "A non-collinear magnetic order, of which none was calculated, may be lower.", "r²SCAN can give a metal moments that are too large, or that the real one lacks, and can choose the wrong order."], "caution": "The crystal's structure or ground state is in some doubt; see the notes after the results.", "values": {"has_imaginary_modes": false, "highest_frequency_cm-1": 244, "optical_frequencies_at_gamma_cm-1": [106, 113, 115, 122, 123, 123, 126, 127, 140, 140, 147, 148, 157, 158, 162, 169, 173, 174, 178, 181, 181, 184, 191, 193, 193, 198, 205, 211, 211, 224, 230, 234, 242], "frequencies_at_zone_boundary_cm-1": {"q = (1/2, 0, 0)": [68, 68, 71, 71, 106, 106, 115, 115, 130, 130, 134, 134, 140, 140, 153, 153, 157, 157, 172, 172, 177, 177, 182, 182, 188, 188, 190, 190, 204, 204, 212, 212, 228, 228, 237, 237], "q = (0, 0, 1/2)": [69, 69, 77, 77, 96, 96, 120, 120, 128, 128, 130, 130, 139, 139, 148, 148, 151, 151, 173, 173, 181, 181, 182, 182, 188, 188, 193, 193, 201, 201, 217, 217, 226, 226, 237, 237], "q = (1/2, 0, 1/2)": [76, 76, 88, 88, 92, 92, 116, 116, 126, 126, 130, 130, 152, 152, 152, 152, 156, 156, 160, 160, 174, 174, 182, 182, 186, 186, 196, 196, 206, 206, 214, 214, 227, 227, 236, 236], "q = (0, 1/2, 0)": [79, 92, 107, 108, 108, 109, 120, 121, 135, 137, 137, 139, 148, 150, 152, 154, 158, 159, 161, 161, 163, 164, 174, 176, 188, 189, 207, 211, 212, 214, 214, 214, 223, 225, 243, 243], "q = (0, 1/2, 1/2)": [96, 96, 99, 99, 108, 108, 117, 117, 133, 133, 137, 137, 145, 145, 149, 149, 164, 164, 167, 167, 171, 171, 180, 180, 189, 189, 203, 203, 210, 210, 216, 216, 223, 223, 244, 244], "q = (1/2, 1/2, 0)": [102, 102, 106, 106, 119, 119, 123, 123, 137, 137, 139, 139, 144, 144, 146, 146, 162, 162, 163, 163, 165, 165, 169, 169, 195, 195, 196, 196, 214, 214, 219, 219, 233, 233, 233, 233], "q = (1/2, 1/2, 1/2)": [104, 104, 104, 104, 118, 118, 120, 120, 131, 131, 131, 131, 145, 145, 146, 146, 161, 161, 162, 162, 169, 169, 175, 175, 200, 200, 202, 202, 211, 211, 214, 214, 233, 233, 233, 233]}, "dispersion_cm-1": {"(ζ, 0, 0)": {"ζ = 0": [0, 0, 0, 106, 113, 115, 122, 123, 123, 126, 127, 140, 140, 147, 148, 157, 158, 162, 169, 173, 174, 178, 181, 181, 184, 191, 193, 193, 198, 205, 211, 211, 224, 230, 234, 242], "ζ = 1/4*": [36, 38, 60, 92, 99, 115, 116, 124, 127, 128, 137, 139, 145, 146, 147, 152, 158, 161, 168, 174, 175, 176, 178, 184, 185, 190, 193, 194, 199, 205, 211, 212, 225, 232, 232, 241], "ζ = 1/2": [68, 68, 71, 71, 106, 106, 115, 115, 130, 130, 134, 134, 140, 140, 153, 153, 157, 157, 172, 172, 177, 177, 182, 182, 188, 188, 190, 190, 204, 204, 212, 212, 228, 228, 237, 237]}, "(0, ζ, 0)": {"ζ = 0": [0, 0, 0, 106, 113, 115, 122, 123, 123, 126, 127, 140, 140, 147, 148, 157, 158, 162, 169, 173, 174, 178, 181, 181, 184, 191, 193, 193, 198, 205, 211, 211, 224, 230, 234, 242], "ζ = 1/4*": [61, 69, 93, 104, 109, 120, 122, 122, 123, 129, 130, 134, 135, 146, 147, 152, 153, 160, 163, 167, 169, 177, 182, 188, 191, 194, 195, 200, 203, 206, 208, 213, 230, 234, 235, 240], "ζ = 1/2": [79, 92, 107, 108, 108, 109, 120, 121, 135, 137, 137, 139, 148, 150, 152, 154, 158, 159, 161, 161, 163, 164, 174, 176, 188, 189, 207, 211, 212, 214, 214, 214, 223, 225, 243, 243]}, "(0, 0, ζ)": {"ζ = 0": [0, 0, 0, 106, 113, 115, 122, 123, 123, 126, 127, 140, 140, 147, 148, 157, 158, 162, 169, 173, 174, 178, 181, 181, 184, 191, 193, 193, 198, 205, 211, 211, 224, 230, 234, 242], "ζ = 1/4*": [36, 40, 50, 98, 105, 112, 115, 120, 125, 134, 135, 137, 141, 142, 143, 148, 157, 162, 164, 173, 179, 181, 182, 182, 186, 191, 191, 194, 198, 204, 213, 215, 225, 228, 235, 241], "ζ = 1/2": [69, 69, 77, 77, 96, 96, 120, 120, 128, 128, 130, 130, 139, 139, 148, 148, 151, 151, 173, 173, 181, 181, 182, 182, 188, 188, 193, 193, 201, 201, 217, 217, 226, 226, 237, 237]}}, "density_of_states": {"bin_width_cm-1": 20, "percent_of_modes": [0, 0, 1, 2, 6, 10, 14, 15, 16, 13, 12, 10, 1]}, "mean_frequency_cm-1": 162, "mean_frequency_by_element_cm-1": {"Y": 149, "Co": 163, "Ge": 172}, "debye_temperature_of_the_mean_frequency_K": 310, "widest_gap_cm-1": 0, "zero_point_energy_meV_per_atom": 30.0, "vibrational_free_energy_meV_per_atom": {"50 K": 30, "100 K": 27, "200 K": 8, "298 K": -21, "600 K": -153, "1000 K": -389}, "vibrational_entropy_J_per_K_mol_atoms": {"50 K": 2.4, "100 K": 10.2, "200 K": 23.8, "298 K": 33.0, "600 K": 49.9, "1000 K": 62.6}, "isochoric_heat_capacity_J_per_K_mol_atoms": {"50 K": 6.4, "100 K": 16.2, "200 K": 22.2, "298 K": 23.6, "600 K": 24.6, "1000 K": 24.8}, "isochoric_specific_heat_at_298_K_J_per_g_K": 0.322, "mean_on_site_force_constant_N_per_m": {"Y": 126, "Co": 99, "Ge": 137}, "rms_displacement_along_one_axis_at_298_K_Å": {"Y": 0.073, "Co": 0.08, "Ge": 0.073}, "rms_displacement_along_one_axis_at_0_K_Å": {"Y": 0.038, "Co": 0.044, "Ge": 0.039}, "rms_displacement_by_axis_at_298_K_Å": {"Y": {"a": 0.072, "b": 0.073, "c": 0.075}, "Co": {"a": 0.086, "b": 0.076, "c": 0.079}, "Ge": {"a": 0.072, "b": 0.066, "c": 0.08}}}, "structure": {"cell": {"a": 6.978, "b": 4.244, "c": 7.235}, "sites": [["Y", "4c", 0.0136, 0.25, 0.2017], ["Co", "4c", 0.3448, 0.25, 0.9374], ["Ge", "4c", 0.2041, 0.25, 0.6003]], "relaxed_in": "r²SCAN", "starting_structure": "a calculated one from the Materials Project"}, "ground_state": {"method": "r²SCAN", "program": "dft", "energy_above_hull_meV_per_atom": 26, "magnetic_order": "antiferromagnetic"}, "notes_on_the_results": {"notes": ["The zone's boundary is listed only where a wave doubles the cell. The softest mode there has 43% of its kinetic energy on Y, 32% on Ge and 25% on Co, and moves the atoms mostly along c.", "The spectrum has no gap wider than 6 cm⁻¹.", "The forces are those of its calculated antiferromagnetic order at 0 K.", "The remaining notes are on the crystal's structure and ground state.", "Another structure of this formula, one built by analogy with a form of CeCoGe, in space group P4/nmm, lies 19 meV per atom below the crystal.", "In its magnetic order, a distortion strains the crystal by up to 0.4% and shifts atoms by up to 0.02 Å, which is averaged out in the structure that is given."]}, "run_times": {"this_property": ["r²SCAN single point, 82 runs (spin-polarised): from 53 s (24 atoms, 160 k-points) to 17 min (48 atoms, 80 k-points) on 16 vCPUs, summing to 7.4 h.", "phonopy, phonon spectrum and thermal properties from given force constants (12 atoms): 2 s on 4 vCPUs (AMD EPYC).", "phonopy, phonon density of states from given force constants (12 atoms): 2 s on 4 vCPUs (AMD EPYC).", "phonopy, phonon dispersion from given force constants (12 atoms): 2 s on 4 vCPUs (AMD EPYC).", "Together these used 119 vCPU-hours."]}}